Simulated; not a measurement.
{"formula": "MnPt9Cu2", "space_group": "P4/mmm", "property": "electric field gradients and quadrupole couplings", "method": {"name": "r²SCAN", "program": "dft", "known_error": "These runs use the DFT code's usual PAW data, as the ground state did."}, "notes": ["The gradients are for atoms at rest. Vzz is the tensor's principal value of largest size. A coupling is the size of eQVzz/h, for the isotope's tabulated quadrupole moment Q (Stone, IAEA, INDC(NDS)-0833, 2021). A site's number counts its element's sites in the structure's order.", "Spin–orbit coupling is left out, which can move the gradients at and beside Pt. In our tests it moved some heavy elements' by next to nothing, and Bi's in Bi₂Se₃ by over half.", "The gradients are those of the magnetic state, whose order, uneven filling of the orbitals or slight distortion can give a site a gradient or an asymmetry that the structure's symmetry forbids. Where it makes a site's atoms differ, the largest is given. An NQR line leaves out the hyperfine field of that order, which would split it.", "The remaining notes are on the crystal's structure and ground state.", "r²SCAN can give a metal moments that are too large, or that the real one lacks, and can choose the wrong order."], "caution": "Some of these results are doubtful; see the notes after them.", "values": {"sites": {"Mn": {"Vzz_1e21_V_per_m2": -0.38, "asymmetry": 0.0, "isotope": "55Mn", "quadrupole_coupling_size_MHz": 3.06, "highest_NQR_line_MHz": 0.918}, "Pt1": {"Vzz_1e21_V_per_m2": -6.32, "asymmetry": 0.0, "Vzz_axis": "along c"}, "Pt2": {"Vzz_1e21_V_per_m2": -4.03, "asymmetry": 0.06, "Vzz_axis": "at right angles to c"}, "Pt3": {"Vzz_1e21_V_per_m2": -3.67, "asymmetry": 0.0, "Vzz_axis": "along c"}, "Pt4": {"Vzz_1e21_V_per_m2": -4.4, "asymmetry": 0.14, "Vzz_axis": "at right angles to c"}, "Cu": {"Vzz_1e21_V_per_m2": null}}}, "structure": {"cell": {"a": 3.882, "c": 11.63}, "sites": [["Mn", "1a", 0, 0, 0], ["Pt", "1c", 0.5, 0.5, 0], ["Pt", "2e", 0, 0.5, 0.5], ["Pt", "2h", 0.5, 0.5, 0.3343], ["Pt", "4i", 0, 0.5, 0.169], ["Cu", "2g", 0, 0, 0.3359]], "relaxed_in": "r²SCAN", "starting_structure": "a calculated one from the Alexandria database"}, "ground_state": {"method": "r²SCAN", "program": "dft", "energy_above_hull_meV_per_atom": 3, "magnetic_order": "antiferromagnetic"}, "notes_on_the_results": {"notes": ["In 10²¹ V/m², Vzz comes out as +0.11 (asymmetry 0.00) at Cu. That isn't given as a value, since it changes much with the k-points.", "At Pt4, a coarser mesh of k-points changes the gradient by 9%.", "By Löwdin's projections in the DFT code, Pt1's d orbitals hold 9.02 electrons, and dxy + dx²−y² − (dxz + dyz)/2 − dz² is +0.09, with z along the axis of Vzz; Pt2's d orbitals hold 9.00 electrons, and dxy + dx²−y² − (dxz + dyz)/2 − dz² is +0.09, with z along the axis of Vzz; Pt4's d orbitals hold 9.00 electrons, and dxy + dx²−y² − (dxz + dyz)/2 − dz² is +0.10, with z along the axis of Vzz. These counts move charge from anions to cations, so they compare only between sites with like neighbours, and to about 0.03 electron. A positive imbalance makes Vzz more positive, but uneven p orbitals, which aren't counted, often outweigh it.", "The gradient at Pt1, Pt2, Pt3 and Pt4 is what is left of large parts that cancel.", "At Mn, a coarser mesh of k-points may change the gradient by up to a quarter, or by 0.04 × 10²¹ V/m² where it is small.", "We haven't compared a gradient at Pt1, Pt2, Pt3 and Pt4 with measurement, so the known error doesn't cover it."]}, "run_times": {"this_property": ["r²SCAN single point with electric field gradients, 3 runs (24 atoms, 512 k-points, spin-polarised): 3.0 to 4.8 min each on 16 vCPUs (Intel Xeon), summing to 11 min.", "r²SCAN search for the lowest filling of the orbitals with electric field gradients (24 atoms, 512 k-points, spin-polarised): 14 min on 16 vCPUs (Intel Xeon).", "r²SCAN single point with electric field gradients on a coarser k-mesh as a check (24 atoms, 324 k-points, spin-polarised): 2.6 min on 16 vCPUs (Intel Xeon).", "r²SCAN single point (24 atoms, 324 k-points, spin-polarised): 78 s on 16 vCPUs (AMD EPYC).", "Together these used 7.7 vCPU-hours."]}}